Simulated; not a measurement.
{"subject": "SnO₂ with S on 1.04% of the O sites (5.7×10²⁰ cm⁻³)", "series": ["Dopants on 1.04% of the O sites of SnO₂ (5.7×10²⁰ cm⁻³)", "S on O in SnO₂"], "host": {"name": "SnO₂", "space_group": "P4_2/mnm", "conventional_vectors_ang": {"a": [4.759, 0.0, 0.0], "b": [0.0, 4.759, 0.0], "c": [0.0, 0.0, 3.201]}, "about": "Its lattice was relaxed beforehand in our DFT code, with r²SCAN.", "conduction_edge_at": "Γ", "valence_edge_at": "Γ"}, "cell": {"about": "One neutral dopant in a periodic cell with the undoped lattice, so the dopants form an ordered array, all of them substitutional, with no pairs, clusters or compensating defects. It doesn't show whether so much can be dissolved, or how much of it would be active in a real sample. In particular, one neutral dopant can't form a negative DX centre by taking another's electron.", "formula": "Sn48O95S", "nearest_dopants_apart_ang": 13.5, "vectors_ang": [[-9.519, 9.519, 0.0], [-9.519, -9.519, 0.0], [9.519, 0.0, 9.603]]}, "structure": {"method": "r²SCAN in VASP 6.6.1 (our patched build), on a k-mesh of 3×3×3, through Γ, with our own optimiser. PBEsol first relaxed 6 starts with no symmetry in a cell of 72 atoms: the dopant on its site, with its neighbours moved out or in, with a bond broken in either of two ways, and shaken. r²SCAN then relaxed the lowest few there, each with the symmetry that it nearly had, and the best once more with no symmetry and a bond stretched. The lowest, and up to three others that might be lower at this concentration, were then relaxed in this cell. A form with less symmetry is taken only if it's lower by about 0.03 eV. In r²SCAN, a dopant whose valence differs from the replaced atom's began with a moment, and unless one is given lost it, or was lower without it. A hybrid's own relaxation, which wasn't run, might trap a carrier that this leaves free.", "site": "O site, beside 3 Sn", "point_group": "m", "keeps_the_site's_symmetry": false, "dopant's_move_ang": 0.43, "bonds_ang": ["Sn 2.306", "Sn 2.342", "Sn 2.342"], "the_replaced_atom's_bonds_ang": ["Sn 2.058", "Sn 2.067", "Sn 2.067"], "atoms_near_the_dopant_ang": ["S 0.000 0.000 0.000", "Sn -1.938 -1.250 0.000", "Sn 0.786 1.404 1.701", "Sn 0.786 1.404 -1.701", "O 1.624 2.284 0.000", "O 2.290 -0.058 1.655", "O 2.290 -0.058 -1.655", "O -0.906 -2.151 -1.624", "O -0.906 -2.151 1.624", "O 1.622 -2.554 0.000", "O -2.694 -0.222 -1.622", "O -2.694 -0.222 1.622", "Sn 3.062 -1.062 0.000", "O -0.216 0.364 -3.223", "O -0.216 0.364 3.223", "O -0.745 2.774 1.615", "O -0.745 2.774 -1.615", "Sn -1.689 -1.099 3.202", "Sn -1.689 -1.099 -3.202", "O -3.122 2.187 0.000", "Sn 0.668 -3.474 -1.600", "Sn 0.668 -3.474 1.600", "Sn -1.687 3.671 0.000"], "other_forms": [{"energy_over_it_eV": 0.05, "site": "O site, beside 3 Sn", "point_group": "mm2", "keeps_the_site's_symmetry": true, "dopant's_move_ang": 0.08, "bonds_ang": ["Sn 2.288", "Sn 2.320", "Sn 2.320"]}], "notes": ["Another site or form lies close, and the other methods might prefer it."]}, "lattice_strain": {"method": "r²SCAN in VASP 6.6.1 (our patched build): the doped cell's stress, less the undoped cell's and corrected for the plane waves' cutoff and the forces left on its atoms, over the host's stiffness. This is the strain that would free the cell, to first order, averaged over the dopant's orientations. It includes the free carriers' own effect. The bands below are at the undoped lattice, and the gap's further change is the undoped host's under this strain, in r²SCAN.", "known_error": "Against measured lattices, for 17 dopants in Si, Ge, diamond, GaAs, GaSb and two oxides, the median error in the strain over the dopants' density was 0.25 Å³, or 9%, with every sign right, which passed our check. In those oxides, Nb's in SrTiO₃ was 1% too large, and Sn's in In₂O₃ 37% too small. It has no layered host.", "mean_linear_strain_percent": 0.249, "by_axis_percent": {"across c": 0.286, "along c": 0.175}, "linear_strain_over_the_dopants'_density_ang3": 4.33, "gap's_further_change_eV": -0.084}, "bands": {"method": "Each method is a self-consistent run in VASP 6.6.1 (our patched build) on the structure above, with a Gaussian smearing of 0.08 eV and no spin–orbit coupling. Our own script unfolds its orbitals by projecting them on the host's Bloch states. A doped cell's band edge is where most of the weight of the host's edge state has gone, so the dopant's own states may lie in the gap beyond it. Where the dopant splits degenerate states, an edge or valley is the mean of those that fold onto one k-point of the cell. Changes are from the same cell with no dopant, and an edge's own shift is against the mean potential at the cores of the host's atoms beyond the dopant's neighbours. A share on an atom is that of the weight within all the atoms' spheres. Carriers count as free where over half of their orbital (or 35%, if that gives a whole number of them) lies on the host's few states nearest the edge, or nearly all on its nearest dozen, and the edge itself holds some. Two filled orbitals that share one such state evenly count as one. The plane waves reach 430 eV, with the PAW files O_GW, S_GW and Sn_d. The array folds host states near the conduction edge onto each other, and the dopant's self-consistent potential mixes them. The scattering potential is the root-mean-square matrix element between those that first become nearly level, about 1.07 eV from the edge and 0.57 Å⁻¹ apart, times the cell's volume. Where a second band is nearly level at the same wavevector, the mean includes the element with it too, which may be zero by symmetry. In the Born approximation the rate of scattering between them goes as its square. It isn't a mobility, and says nothing of scattering between other states. It's left out where the dopant mixes them strongly with further levels. Levels are from the doped cell's valence edge, and their ranges are over the k-points that were run. The dopant's own are the states with over a quarter of their weight on it, within the energies that were looked at.", "known_error": "For 11 isovalent dopants in tetrahedral hosts and In₂O₃, HSE06's change of gap, with the lattice free, always had the measured sign, and a median error of 0.02 eV, or 18% (15 to 34% in the meta-GGAs). It missed our check on the differences between one host's dopants. In our tests on F in ZnO and Al in Si, a cutoff of 620 eV with finer grids moved the meta-GGAs' change of gap, Fermi level and mass by at most 1%. For Al in 54 atoms of Si, a finer k-mesh moved HSE06's by 3%, 1% and under 1%. The array's shape matters. For 147 dopants in two shapes of cell, scaled to one concentration, r²SCAN's change of gap differed by a median of 0.012 eV (28% of it), and for one in ten by over 0.04 eV, or more than its own size.", "r²SCAN, a meta-GGA": {"k_mesh": "3×3×3, through Γ", "spin": "It was run without spin.", "outcome": "It gives no free carriers.", "undoped_gap_eV": 1.787, "gap_change_eV": 0.104, "conduction_edge": {"shift_eV": 0.054, "weight_kept_percent": 99, "on_the_dopant_percent": 0.8}, "valence_edge": {"shift_eV": -0.049, "weight_kept_percent": 85, "on_the_dopant_percent": 2.6, "split_between": [{"shift_eV": -0.049, "weight_percent": 85}, {"shift_eV": 0.358, "weight_percent": 11}]}, "gap_between_the_cell's_filled_and_empty_bands_at_the_k_points_run_eV": 1.484, "conduction_band_at_the_level_that_one_electron_for_each_dopant_would_reach": {"slope_over_the_undoped_band's": 0.99, "with_only_the_seven_nearest_put_down_to_the_array": 0.99, "with_the_array's_own_slowing": 0.99, "weight_kept_percent": 98, "on_the_dopant_percent": 0.8, "mostly_in_its_shell": "p", "on_the_replaced_atom_when_undoped_percent": 0.5}, "scattering_potential_for_electrons_eV_ang3": 28.0, "impurity_bands_in_the_gap": [{"mean_eV": 0.39, "range_eV": [0.38, 0.41], "filled_percent": 100, "on_the_dopant_percent": 47, "on_its_neighbours_percent": 3, "can_hold_electrons": 2}], "dopant's_own_levels": [{"shell": "p", "lies": "in the gap", "mean_eV": 0.39, "range_eV": [0.38, 0.41], "filled_percent": 100, "on_the_dopant_percent": 47}], "energies_looked_at_eV": [-1.2, 5.4], "notes": ["The cell's own gap is narrower than that between these edges, since other states lie between them."]}, "TASK, a meta-GGA made for band gaps": {"k_mesh": "3×3×3, through Γ", "spin": "It was run without spin.", "outcome": "It gives no free carriers.", "undoped_gap_eV": 2.654, "gap_change_eV": 0.099, "conduction_edge": {"shift_eV": 0.049, "weight_kept_percent": 99, "on_the_dopant_percent": 0.7}, "valence_edge": {"shift_eV": -0.049, "weight_kept_percent": 86, "on_the_dopant_percent": 2.5, "split_between": [{"shift_eV": -0.049, "weight_percent": 86}, {"shift_eV": 0.404, "weight_percent": 10}]}, "gap_between_the_cell's_filled_and_empty_bands_at_the_k_points_run_eV": 2.299, "conduction_band_at_the_level_that_one_electron_for_each_dopant_would_reach": {"slope_over_the_undoped_band's": 0.99, "with_only_the_seven_nearest_put_down_to_the_array": 0.99, "with_the_array's_own_slowing": 0.99, "weight_kept_percent": 99, "on_the_dopant_percent": 0.7, "mostly_in_its_shell": "s", "on_the_replaced_atom_when_undoped_percent": 0.5}, "scattering_potential_for_electrons_eV_ang3": 28.0, "impurity_bands_in_the_gap": [{"mean_eV": 0.43, "range_eV": [0.42, 0.45], "filled_percent": 100, "on_the_dopant_percent": 48, "on_its_neighbours_percent": 3, "can_hold_electrons": 2}], "dopant's_own_levels": [{"shell": "p", "lies": "in the gap", "mean_eV": 0.43, "range_eV": [0.42, 0.45], "filled_percent": 100, "on_the_dopant_percent": 48}], "energies_looked_at_eV": [-1.2, 6.3], "notes": ["The cell's own gap is narrower than that between these edges, since other states lie between them."]}, "LAK, a meta-GGA made for gaps and bonding": {"k_mesh": "3×3×3, through Γ", "spin": "It was run without spin.", "outcome": "It gives no free carriers.", "undoped_gap_eV": 2.185, "gap_change_eV": 0.109, "conduction_edge": {"shift_eV": 0.056, "weight_kept_percent": 99, "on_the_dopant_percent": 0.7}, "valence_edge": {"shift_eV": -0.054, "weight_kept_percent": 83, "on_the_dopant_percent": 3.2, "split_between": [{"shift_eV": -0.054, "weight_percent": 83}, {"shift_eV": 0.319, "weight_percent": 13}]}, "gap_between_the_cell's_filled_and_empty_bands_at_the_k_points_run_eV": 1.922, "conduction_band_at_the_level_that_one_electron_for_each_dopant_would_reach": {"slope_over_the_undoped_band's": 0.99, "with_only_the_seven_nearest_put_down_to_the_array": 0.99, "with_the_array's_own_slowing": 0.99, "weight_kept_percent": 99, "on_the_dopant_percent": 0.7, "mostly_in_its_shell": "p", "on_the_replaced_atom_when_undoped_percent": 0.4}, "scattering_potential_for_electrons_eV_ang3": 26.0, "impurity_bands_in_the_gap": [{"mean_eV": 0.35, "range_eV": [0.34, 0.37], "filled_percent": 100, "on_the_dopant_percent": 46, "on_its_neighbours_percent": 3, "can_hold_electrons": 2}], "dopant's_own_levels": [{"shell": "p", "lies": "in the gap", "mean_eV": 0.35, "range_eV": [0.34, 0.37], "filled_percent": 100, "on_the_dopant_percent": 46}], "energies_looked_at_eV": [-1.2, 5.8], "notes": ["The cell's own gap is narrower than that between these edges, since other states lie between them."]}, "no_result": {"HSE06": "It wasn't run in this cell."}, "agreement": "The methods agree on the number of free carriers. At the undoped lattice the gap widens in r²SCAN, TASK and LAK."}, "run_times": ["PBEsol relaxation of a doped cell in VASP, 6 runs (72 atoms): 530 to 679 s each on 8 vCPUs (AMD EPYC, Intel Xeon).", "r²SCAN relaxation of a doped cell in VASP, 5 runs (72 to 144 atoms): 751 to 7,741 s each on 32 vCPUs (AMD EPYC, Intel Xeon).", "r²SCAN bands of the doped cell in VASP (144 atoms): 2,961 s on 32 vCPUs (AMD EPYC).", "r²SCAN bands of the undoped cell in VASP (144 atoms): 1,412 s on 32 vCPUs (AMD EPYC).", "TASK bands of the doped cell in VASP (144 atoms): 3,788 s on 32 vCPUs (AMD EPYC).", "TASK bands of the undoped cell in VASP (144 atoms): 2,735 s on 32 vCPUs (Intel Xeon).", "LAK bands of the doped cell in VASP (144 atoms): 2,531 s on 32 vCPUs (AMD EPYC).", "LAK bands of the undoped cell in VASP (144 atoms): 1,776 s on 32 vCPUs (Intel Xeon).", "r²SCAN stress of the doped cell in VASP (144 atoms): 4,452 s on 32 vCPUs (Intel Xeon).", "r²SCAN stress of the undoped cell in VASP (144 atoms): 2,495 s on 32 vCPUs (Intel Xeon)."]}